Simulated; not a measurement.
{"formula": "SrGeVO5", "space_group": "C2/c", "property": "lattice thermal conductivity", "of": {"temperature_K": 300}, "method": {"name": "harmonic phonons by finite displacements in r²SCAN+U", "program": "Our DFT code for the forces and phonopy 4.13 for the interpolation, with our own scripts for the force constants and sums", "known_error": "In our tests of r²SCAN, 11 of 136 crystals with a measured structure had an imaginary mode, and in 7 crystals whose lowest mode was at 20i to 73i cm⁻¹, VASP's lay within 9 cm⁻¹ of it."}, "notes": ["The remaining notes are on the crystal's structure and ground state.", "r²SCAN+U can choose the wrong magnetic order, or give one to a crystal that really has none.", "A U can give moments to a compound with one d electron that really has none, as it does the metal SrVO₃, and VO₂, whose ions really pair."], "values": {"conductivity_W_per_m_K": null}, "structure": {"cell": {"a": 6.762, "b": 9.075, "c": 7.069, "beta": 112.95}, "sites": [["Sr", "4e", 0, 0.3318, 0.25], ["Ge", "4e", 0, 0.6884, 0.25], ["V", "4a", 0, 0, 0], ["O", "4e", 0, 0.0521, 0.25], ["O", "8f", 0.1007, 0.2028, 0.6024], ["O", "8f", 0.194, 0.4319, 0.9171]], "relaxed_in": "r²SCAN+U (U = 1 eV on V)", "starting_structure": "a calculated one from the Alexandria database"}, "ground_state": {"method": "r²SCAN+U", "program": "our DFT code", "energy_above_hull_meV_per_atom": 1, "magnetic_order": "antiferromagnetic"}, "notes_on_the_results": {"notes": ["No conductivity was calculated, since the Boltzmann equation needs every phonon to be real.", "There are imaginary modes at 3 of the 6 wavevectors that were calculated. The lowest calculated mode is 261i cm⁻¹ at Γ. It has 69% of its kinetic energy on V and 28% on O, and moves the atoms mostly along c. So the crystal, as calculated, would distort at 0 K."]}, "run_times": {"this_property": ["Our DFT code, r²SCAN+U single point, 122 runs (spin-polarised): from 63 s (32 atoms, 144 k-points) to 7.0 min (64 atoms, 72 k-points) on 16 vCPUs (AMD EPYC), summing to 6.8 h.", "Our DFT code, PBEsol+U single point, 2 runs (32 atoms, 24 k-points, spin-polarised): 29 to 34 s each on 4 vCPUs (AMD EPYC).", "Our DFT code, PBEsol+U single point, 2 runs (32 atoms, spin-polarised): 20 s (100 k-points) and 26 s (128 k-points) on 16 vCPUs (AMD EPYC).", "Our DFT code, PBEsol+U search for the lowest filling of the orbitals (32 atoms, 8 k-points, spin-polarised, light settings): 3.3 min on 4 vCPUs (AMD EPYC).", "Our DFT code, PBEsol+U relaxation (32 atoms, 48 k-points, spin-polarised, 6 steps): 25 s on 16 vCPUs (AMD EPYC).", "Our DFT code, PBEsol+U single point with band energies, 3 runs (32 atoms, 100 k-points, spin-polarised): from 19 s (bands at 21 k-points) to 51 s (bands at 123 k-points) on 16 vCPUs (AMD EPYC), summing to 99 s.", "Our DFT code, PBEsol+U DFPT permittivity and Born charges with their ground state (32 atoms, 60 k-points, further k-points of its own for the field's response, spin-polarised): 2.5 min on 16 vCPUs (AMD EPYC).", "phonopy, phonon spectrum and thermal properties from given force constants (16 atoms): 6 s on 4 vCPUs (AMD EPYC).", "phonopy, phonon density of states from given force constants (16 atoms): 3 s on 4 vCPUs (AMD EPYC).", "Together these used 111 vCPU-hours."]}}